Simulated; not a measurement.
{"formula": "Ag2In2GeSe6", "space_group": "Cc", "property": "relaxed structure and ground state", "method": {"name": "PBE", "program": "VASP 6.6.1", "in_general": "The crystal is relaxed with density functional theory in VASP, a plane-wave PAW code, using PBE, a GGA functional, with spin. DFT starts from a learned potential's guess (PET-MAD or PET-OMat) where that lies near the starting structure, and from the starting structure too where the guess goes far. A few collinear magnetic orders are tried wherever a moment survives, and the relaxation keeps the starting symmetry unless such an order lowers it. All this is at 0 K, for perfectly ordered crystals, without zero-point energy, spin–orbit coupling, a Hubbard U or long-range dispersion forces. VASP gives the energies, forces and stresses, and our own optimiser moves the atoms and the cell, with the stress corrected for the finite cutoff."}, "values": {"volume_Å3_per_atom": 27.82, "density_g_per_cm3": 5.38, "formation_energy_eV_per_atom": -0.362, "band_gap_eV": 0.42, "least_direct_gap_eV": 0.42, "magnetic_order": "none"}, "structure": {"cell": {"a": 13.034, "b": 7.687, "c": 12.952, "beta": 109.4}, "sites": [["Ag", "4a", 0, 0.0969, 0], ["Ag", "4a", 0.2016, 0.2924, 0.6619], ["In", "4a", 0.017, 0.4046, 0.3078], ["In", "4a", 0.3422, 0.0648, 0.0061], ["Ge", "4a", 0.2716, 0.2301, 0.2486], ["Se", "4a", 0.0123, 0.2551, 0.4919], ["Se", "4a", 0.1981, 0.0171, 0.8063], ["Se", "4a", 0.1978, 0.2589, 0.0561], ["Se", "4a", 0.2216, 0.4822, 0.3282], ["Se", "4a", 0.3911, 0.2307, 0.6187], ["Se", "4a", 0.4636, 0.2422, 0.2991]], "relaxed_in": "PBE", "starting_structure": "a measured one from the Crystallography Open Database", "before_relaxation": {"space_group": "Cc", "cell": {"a": 12.692, "b": 7.492, "c": 12.644, "beta": 109.5}, "sites": [["Ag", "4a", 0, 0.089, 0], ["Ag", "4a", 0.2027, 0.2947, 0.6597], ["In", "4a", 0.0205, 0.408, 0.3071], ["In", "4a", 0.3399, 0.0632, 0.0055], ["Ge", "4a", 0.2725, 0.2355, 0.2483], ["Se", "4a", 0.0091, 0.2639, 0.4894], ["Se", "4a", 0.1941, 0.0089, 0.8058], ["Se", "4a", 0.1966, 0.2661, 0.0553], ["Se", "4a", 0.2254, 0.4864, 0.3328], ["Se", "4a", 0.3925, 0.23, 0.62], ["Se", "4a", 0.4647, 0.2465, 0.294]]}}, "measured": ["Measured at an unlisted temperature: a = 12.692 Å, b = 7.492 Å, c = 12.644 Å and β = 109.50° (Krykhovets et al., Journal of Alloys and Compounds, 1999; COD 1509808). The relaxed volume is 8.0% larger. In the measured cell, the relaxed fractional coordinates put every atom within 0.09 Å of its measured place."], "notes_on_the_results": {"notes": ["Relaxed Ag₂In₂GeSe₆: space group Cc, 22 atoms in the primitive cell, 27.82 Å³ per atom, 5.38 g/cm³", "Neighbours: Ag1 and Ag2 have 4 Se at 2.71 to 2.83 Å [AgSe₄, with angles of 84 to 123°]. In1 and In2 have 4 Se at 2.65 to 2.68 Å [InSe₄, with angles of 89 to 118°]. Ge has 4 Se (1 at 2.36, 2 at 2.37 and 1 at 2.39 Å) [GeSe₄ tetrahedron, angles 105 to 117°]. Se1 and Se5 have 2 In at 2.66 to 2.67 Å and 2 Ag at 2.71 to 2.75 Å. Se2, Se3, Se4 and Se6 have 1 Ge at 2.36 to 2.39 Å, 1 In at 2.65 to 2.68 Å and 1 Ag at 2.71 to 2.83 Å. The shortest In–Ge distance is 3.77 Å, Ag–Ge 3.85 Å and In–In 3.97 Å.", "Formation energy: −0.362 eV per atom, from fcc Ag (space group Fm-3m), tetragonal In (space group I4/mmm), Ge (space group Fd-3m) and trigonal Se (space group P3_121).", "Magnetism: no moments survive from a start with parallel spins.", "Band gap (PBE): 0.42 eV, direct, at Γ."]}, "run_times": {"this_calculation": ["The learned potential PET-MAD, first guess at the structure, which DFT may not use (22 atoms): 12 s on 4 vCPUs (Intel Xeon).", "VASP, PBE single point, 2 runs (22 atoms): 2.2 min (32 k-points) and 2.3 min (15 k-points, spin-polarised, light settings) on 32 vCPUs.", "The learned potential PET-OMat, finite-difference Hessian to precondition DFT's relaxation (22 atoms): 12 s on 4 vCPUs (Intel Xeon).", "VASP, PBE relaxation (22 atoms, 18 k-points, 5 steps): 5.9 min on 32 vCPUs (Intel Xeon).", "VASP, PBE single point with band energies (22 atoms, 32 k-points, bands at 82 k-points): 13 min on 32 vCPUs (Intel Xeon).", "Together these used 13 vCPU-hours."]}}